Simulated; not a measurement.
{"formula": "Sc5Hf2Zr5", "space_group": "P-1", "property": "plasma frequency and Fermi velocity", "method": {"name": "r²SCAN", "program": "The DFT code and BoltzTraP2 26.3.1", "known_error": "In our tests on 28 metals, its plasma frequencies missed the measured ones by 13% in the median and were mostly too high, most of all in the magnets Fe and FeSn, at 1.7 and 2.6 times the measured."}, "notes": ["BoltzTraP2 interpolated the bands from 8713 irreducible k-points. The sums over the Fermi surface are at 300 K, without spin–orbit coupling. The plasma frequency is Drude's, unscreened. All electrons are taken to have one mean free path λ, which isn't calculated. Correlations that make electrons heavier are left out."], "structure": {"cell": {"a": 5.633, "b": 5.634, "c": 10.299, "alpha": 89.92, "beta": 89.86, "gamma": 60.03}, "sites": [["Sc", "1a", 0, 0, 0], ["Sc", "2i", 0.0004, 0.6668, 0.2488], ["Sc", "2i", 0.3384, 0.3293, 0.5001], ["Hf", "2i", 0.3343, 0.9989, 0.2481], ["Zr", "1b", 0, 0, 0.5], ["Zr", "2i", 0.3345, 0.6673, 0.7518], ["Zr", "2i", 0.3438, 0.3261, 0.9997]], "relaxed_in": "r²SCAN", "starting_structure": "a calculated one from the Alexandria database"}, "values": {"plasma_frequency_eV": 2.14, "rms_fermi_velocity_1e5_m_per_s": 1.86, "resistivity_times_mean_free_path_1e-16_ohm_m2": 21.9, "lowest_plasma_frequency_eV": 1.88, "highest_plasma_frequency_eV": 2.29, "resistivity_times_mean_free_path_along_best_axis_1e-16_ohm_m2": 18.8, "resistivity_times_mean_free_path_along_worst_axis_1e-16_ohm_m2": 26.8}, "ground_state": {"method": "r²SCAN", "program": "dft", "energy_above_hull_meV_per_atom": 58, "magnetic_order": "none"}, "notes_on_the_results": {"notes": ["The plasma frequency is 2.29 eV at 4° from the normal to the bc plane, 2.22 at 19° from b and 1.88 at 18° from c, with a root mean square of 2.14. On their own k-mesh, these sums have 1.20 states per eV and atom at the Fermi level.", "The resistivity times λ is 18.8 × 10⁻¹⁶ Ω m² at 6° from the normal to the bc plane, 21.5 at 18° from b and 26.8 at 18° from c, with a harmonic mean of 21.9."]}, "run_times": {"this_property": ["r²SCAN single point with band energies, 17 runs (12 atoms, 168 k-points): from 21 s (bands at 320 k-points) to 75 s (bands at 1,245 k-points) on 16 vCPUs (AMD EPYC), summing to 13 min.", "BoltzTraP2, band interpolation and Boltzmann transport, 4 runs (12 atoms, 12 bands): from 4 s (132 irreducible k-points) to 51 s (2,910 irreducible k-points) on 4 vCPUs (AMD EPYC), summing to 68 s.", "BoltzTraP2, band interpolation and Boltzmann transport (12 atoms, 12 bands, 8,713 irreducible k-points): 2.9 min on 32 vCPUs (Intel Xeon).", "Together these used 5.2 vCPU-hours."]}}